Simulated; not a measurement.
{"formula": "Mn3Sc3S8", "space_group": "C2/m", "property": "altermagnetism and spin splitting", "method": {"name": "r²SCAN", "program": "dft", "known_error": "Its classing of a given order agreed with a second analysis for all 137 antiferromagnets in our tests, so it is as sure as the calculated order and structure."}, "notes": ["These values belong to the calculated collinear order, which may well not be the real one, and another order would have others.", "The remaining notes are on the crystal's structure and ground state.", "r²SCAN can choose the wrong magnetic order, or give one to a crystal that really has none."], "caution": "The crystal's structure or ground state is in some doubt; see the notes after the results.", "values": {"is_altermagnet": false, "largest_spin_moment_within_a_sphere_μB": 4.14}, "structure": {"cell": {"a": 12.965, "b": 7.386, "c": 7.326, "beta": 124.16}, "sites": [["Mn", "2a", 0, 0, 0], ["Mn", "4i", 0.3781, 0, 0.6303], ["Sc", "2c", 0, 0, 0.5], ["Sc", "4e", 0.25, 0.25, 0], ["S", "4i", 0.2391, 0, 0.7471], ["S", "4i", 0.2484, 0, 0.2389], ["S", "8j", 0.0077, 0.2315, 0.7713]], "relaxed_in": "r²SCAN", "starting_structure": "a calculated one from the Alexandria database"}, "ground_state": {"method": "r²SCAN", "program": "dft", "energy_above_hull_meV_per_atom": 22, "magnetic_order": "antiferromagnetic", "kind_of_order_is_decided_in_this_method": false}, "notes_on_the_results": {"notes": ["In the calculated order, spins are parallel out to 4.32 Å, and opposed in all of the Mn1–Mn2 pairs at 4.46 Å and in none of the Mn2–Mn2 pairs at 4.48 Å. An element's sites are numbered as they come in the structure. The real crystal's pattern can be another.", "It isn't an altermagnet, since a translation takes one spin's atoms to the other's, which makes the two spins' bands the same at every k-point. None of the orders that were searched is one.", "The remaining notes are on the crystal's structure and ground state.", "The crystal's relaxation began in space group R-3m with 14 atoms in the primitive cell, and didn't keep that symmetry.", "The magnetic order is undecided, since the lowest states are too close to rank with confidence.", "Against the structure on which the magnetic orders were first compared, the lowest one's relaxation strains the crystal by up to 2.0% and shifts atoms by up to 0.10 Å.", "Without a U, the gap in r²SCAN of a compound with moments on an open d shell can be several times too narrow."]}}